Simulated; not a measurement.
{"material": "amorphous SiO₂/largely crystalline HfO₂ with an oxide layer of 75% La and 25% Li", "family": "dipole layers between amorphous silica and largely crystalline hafnia", "design": {"dopant": "La", "codopant": "Li", "share": 25}, "added_cations_1e14_per_cm2": {"La": 5.44, "Li": 1.81}, "method": "Learned potentials made this structure. NEP89 quenched the two films, and PET-MAD relaxed them, and then, with every mass set to 25 u, melted the middle of the stack at 5000 K, held it at 3200 K for 4.5 ps, cooled it to 1400 K in 9 ps and then to 100 K, and relaxed it. r²SCAN at 500 eV (PAW, Γ point, dipole correction) then relaxed it for up to 12 steps, towards 0.12 eV/Å. Atoms tagged 0 stayed where the potentials put them, and those tagged 2 moved as one body. The undoped stacks' and crystalline oxides' values were calculated beforehand in the DFT code, with the same PAW files. A threshold shift is the vacuum step of a blank, which is the same stack with a layer of HfO₂, less this stack's.", "check_against_measurements": "This method missed its check: for six elements, differences between mean shifts were 0.32 V off, where 0.25 was allowed and predicting no change gives 0.44. That supports a large change's direction, and not its size. The other quantities are unchecked. No measured shift was compared for Li.", "limits": "There is no silicon channel, gate metal or fixed charge, and the layer was put at the interface by hand. The potentials have no explicit long-range electrostatics. PET-MAD's energies favour large dipoles more than r²SCAN's do, so it probably exaggerates differences between layers. The slab's free faces can set its gap. The melt's height is fixed by an assumed volume for each oxide, which the added thickness mostly repeats.", "note": "This is one small glass. Its step scatters from glass to glass by 0.6 to 1.2 V, depending on the layer, so only the mean of many is a prediction. A state's shares are as the DFT code divides it among the atoms, and another division would give other shares.", "zero_of_the_shifts": "The blank only adds HfO₂ to HfO₂, which should shift nothing, yet its vacuum step lies 0.26 ± 0.05 V from that of the stack with no layer, for an unknown cause. So the zero of these shifts is unsure by about that much, and those from the blank were mostly more negative than the measured ones.", "threshold_shift_of_all_cells_V": {"mean": -0.738, "standard_error": 0.068, "cells": 127, "mean_from_the_stack_with_no_layer": -0.471}, "r2SCAN": {"vacuum_step_hafnia_less_silica_eV": 0.251, "slab_gap_eV": 3.809, "highest_filled_state_shares": {"Si": 0.0, "O": 0.93, "Hf": 0.05, "Li": 0.0, "La": 0.02}, "lowest_empty_state_shares": {"Si": 0.24, "O": 0.68, "Hf": 0.01, "Li": 0.02, "La": 0.05}, "threshold_shift_V": -1.791, "largest_force_left_eV_per_angstrom": 0.859, "dopants": {"La": {"effective_coordination_number": 5.06, "oxygen_bond_angstrom": 2.398, "share_of_its_oxygens_on_Si": 0.32, "share_of_its_oxygens_on_Hf": 0.76}, "Li": {"effective_coordination_number": 3.03, "oxygen_bond_angstrom": 1.952, "share_of_its_oxygens_on_Si": 0.43, "share_of_its_oxygens_on_Hf": 0.57}}, "Si_O_Si_bridges": 44, "oxygens_on_one_Si": 8, "O_O_bonds": 0}, "structure_from_the_learned_potentials": {"cell_angstrom": [10.5, 10.5, 30.0], "elements": "Si O Si O O O O Si Si Si O Si Si O O O O O Si O O O Si Si O O Si O O Si Si O Si O O O O O Si O O Si O O O O O Si Si O O O O Si Si O O O O O O Si Si O O O O Si O Si O O O Hf Hf O Hf Hf O Hf Hf O O O O O O O O O Hf Hf Hf O O O O O O O Hf Hf Hf Hf O O O O Hf O O O Hf O O Hf O O O O O Hf O O O O O Hf O O O O Hf O Hf Hf Hf Hf O O O O O Hf Li O O La O La O La La O La Li O La O O O O", "tags": "111110010000110110011101010101100001001110000101001011000001110010111011222111211211211111222111121211121212111112122212112122121112111112111221111111111111111111", "positions_angstrom": [[7.436, 6.616, 10.303], [9.528, 8.846, 12.686], [0.548, 4.028, 10.837], [3.565, 1.082, 12.565], [7.504, 0.508, 10.494], [4.228, 0.771, 6.382], [3.615, 0.023, 8.736], [10.373, 6.886, 10.474], [8.544, 1.323, 6.498], [1.654, 8.799, 7.002], [7.317, 7.693, 6.479], [6.32, 3.353, 6.534], [8.103, 3.727, 11.047], [6.917, 2.985, 10.293], [10.498, 6.438, 8.923], [7.56, 5.252, 11.212], [8.849, 7.337, 10.582], [3.289, 8.769, 6.833], [4.272, 9.977, 7.351], [6.375, 7.689, 10.864], [0.676, 0.234, 12.384], [6.804, 3.303, 16.959], [1.027, 1.058, 6.213], [5.557, 3.068, 9.478], [3.034, 5.487, 8.399], [4.491, 2.053, 10.207], [7.544, 6.204, 7.121], [0.39, 5.618, 11.33], [8.376, 9.32, 8.362], [3.816, 0.734, 10.972], [7.438, 1.187, 12.012], [3.107, 3.1, 7.508], [0.102, 6.146, 7.343], [7.594, 2.522, 5.949], [7.888, 10.376, 6.082], [9.872, 10.328, 10.184], [9.104, 5.886, 6.814], [1.35, 9.315, 8.544], [4.863, 0.926, 13.66], [0.741, 8.222, 10.917], [9.527, 3.727, 10.299], [2.081, 4.222, 8.043], [1.308, 1.248, 7.818], [0.946, 4.78, 7.036], [2.177, 1.953, 5.435], [0.948, 3.218, 12.194], [8.712, 1.345, 8.142], [4.837, 8.172, 11.074], [7.343, 9.203, 7.082], [6.665, 4.953, 6.541], [5.921, 1.406, 12.469], [1.139, 9.95, 5.955], [4.6, 9.794, 10.866], [3.86, 5.638, 9.793], [8.544, 0.18, 9.266], [5.803, 9.532, 7.474], [6.145, 2.661, 8.012], [0.892, 7.412, 6.693], [7.179, 6.339, 8.7], [7.983, 0.253, 13.188], [1.418, 3.752, 9.475], [10.449, 9.592, 11.552], [2.012, 0.276, 8.93], [4.918, 3.121, 5.697], [3.178, 5.163, 11.13], [10.025, 1.533, 5.853], [2.215, 0.697, 10.457], [8.907, 9.682, 13.962], [5.124, 4.627, 9.524], [3.613, 2.255, 6.208], [4.076, 7.307, 9.833], [4.188, 7.758, 12.425], [2.09, 9.76, 22.716], [9.096, 8.088, 23.847], [0.357, 5.652, 22.238], [8.975, 1.952, 19.572], [9.119, 2.725, 21.606], [0.391, 1.732, 13.743], [9.106, 4.662, 22.744], [4.159, 6.451, 17.966], [5.482, 8.274, 20.293], [7.347, 6.843, 23.974], [5.97, 2.257, 19.609], [7.362, 1.259, 21.487], [5.594, 1.696, 23.421], [5.43, 10.221, 19.192], [7.438, 6.448, 20.346], [9.127, 7.301, 18.335], [1.802, 2.219, 15.016], [3.885, 1.254, 21.392], [3.837, 0.36, 23.254], [7.338, 0.36, 23.265], [5.594, 8.097, 23.84], [3.651, 9.11, 20.545], [2.045, 1.942, 19.548], [3.596, 0.941, 17.478], [7.39, 0.549, 17.397], [3.849, 9.282, 24.557], [0.695, 3.965, 17.156], [9.097, 1.692, 23.437], [0.307, 0.427, 19.493], [2.126, 2.336, 17.077], [3.526, 0.418, 19.463], [3.857, 5.655, 22.237], [3.869, 6.598, 20.241], [2.096, 1.696, 23.419], [3.496, 3.773, 16.921], [2.085, 7.189, 22.04], [5.199, 3.852, 15.901], [7.332, 9.163, 20.482], [9.171, 9.87, 18.921], [2.039, 6.7, 18.374], [2.107, 2.779, 21.59], [5.607, 4.669, 22.734], [0.415, 1.064, 17.501], [0.336, 0.358, 23.264], [5.587, 7.188, 22.034], [3.846, 6.841, 23.977], [8.301, 2.589, 12.216], [0.342, 9.278, 24.565], [8.808, 4.571, 18.306], [7.361, 0.503, 19.414], [7.336, 9.281, 24.565], [9.682, 3.006, 14.671], [2.106, 4.666, 22.735], [0.347, 6.837, 23.983], [7.372, 3.805, 21.099], [7.362, 5.652, 22.236], [0.357, 3.731, 21.186], [1.918, 9.757, 18.921], [3.843, 3.768, 21.19], [5.595, 9.761, 22.705], [6.971, 3.918, 18.949], [0.28, 6.312, 20.243], [0.035, 5.689, 18.204], [9.01, 8.038, 20.194], [5.576, 2.749, 21.625], [2.093, 8.092, 23.845], [8.305, 8.74, 15.1], [3.831, 8.017, 16.582], [0.304, 1.208, 21.422], [9.099, 7.185, 22.039], [9.09, 9.756, 22.719], [2.011, 7.883, 20.063], [2.323, 8.119, 9.891], [4.738, 2.14, 14.71], [5.186, 5.81, 16.345], [9.025, 2.375, 16.854], [0.304, 8.97, 20.575], [0.494, 5.01, 14.883], [0.065, 6.617, 16.376], [5.328, 9.863, 16.724], [3.5, 3.78, 12.924], [2.488, 5.424, 14.189], [4.247, 6.97, 14.534], [7.213, 6.603, 18.424], [10.011, 0.118, 14.781], [9.893, 8.893, 16.777], [5.664, 7.758, 18.396], [5.55, 5.117, 18.774], [5.184, 4.698, 14.04], [5.038, 10.021, 14.366]]}, "structure_after_r2SCAN": {"cell_angstrom": [10.5, 10.5, 30.0], "elements": "Si O Si O O O O Si Si Si O Si Si O O O O O Si O O O Si Si O O Si O O Si Si O Si O O O O O Si O O Si O O O O O Si Si O O O O Si Si O O O O O O Si Si O O O O Si O Si O O O Hf Hf O Hf Hf O Hf Hf O O O O O O O O O Hf Hf Hf O O O O O O O Hf Hf Hf Hf O O O O Hf O O O Hf O O Hf O O O O O Hf O O O O O Hf O O O O Hf O Hf Hf Hf Hf O O O O O Hf Li O O La O La O La La O La Li O La O O O O", "tags": "111110010000110110011101010101100001001110000101001011000001110010111011222111211211211111222111121211121212111112122212112122121112111112111221111111111111111111", "positions_angstrom": [[7.417, 6.61, 10.32], [9.502, 8.92, 12.751], [0.524, 4.085, 10.771], [3.595, 1.129, 12.476], [7.43, 0.538, 10.39], [4.228, 0.771, 6.382], [3.615, 0.023, 8.736], [10.337, 6.938, 10.448], [8.544, 1.323, 6.498], [1.654, 8.799, 7.002], [7.317, 7.693, 6.479], [6.32, 3.353, 6.534], [8.136, 3.73, 11.014], [6.919, 3.022, 10.282], [10.498, 6.438, 8.923], [7.598, 5.254, 11.231], [8.81, 7.379, 10.558], [3.289, 8.769, 6.833], [4.272, 9.977, 7.351], [6.346, 7.634, 10.985], [0.692, 0.283, 12.383], [6.852, 3.618, 16.75], [1.027, 1.058, 6.213], [5.562, 3.126, 9.458], [3.034, 5.487, 8.399], [4.455, 2.148, 10.137], [7.544, 6.204, 7.121], [0.356, 5.66, 11.303], [8.376, 9.32, 8.362], [3.86, 0.787, 10.891], [7.378, 1.232, 11.891], [3.107, 3.1, 7.508], [0.102, 6.146, 7.343], [7.594, 2.522, 5.949], [7.888, 10.376, 6.082], [9.834, 10.362, 10.223], [9.104, 5.886, 6.814], [1.35, 9.315, 8.544], [4.896, 1.067, 13.544], [0.658, 8.258, 10.983], [9.521, 3.776, 10.2], [2.081, 4.222, 8.043], [1.308, 1.248, 7.818], [0.946, 4.78, 7.036], [2.177, 1.953, 5.435], [0.952, 3.275, 12.095], [8.712, 1.345, 8.142], [4.866, 8.312, 10.909], [7.343, 9.203, 7.082], [6.665, 4.953, 6.541], [5.918, 1.669, 12.37], [1.139, 9.95, 5.955], [4.836, 9.953, 10.744], [3.922, 5.749, 9.718], [8.544, 0.18, 9.266], [5.803, 9.532, 7.474], [6.145, 2.661, 8.012], [0.892, 7.412, 6.693], [7.179, 6.339, 8.7], [7.747, 0.161, 13.005], [1.438, 3.758, 9.467], [10.412, 9.649, 11.604], [2.012, 0.276, 8.93], [4.918, 3.121, 5.697], [3.201, 5.4, 11.075], [10.025, 1.533, 5.853], [2.24, 0.719, 10.444], [8.756, 9.818, 13.92], [5.162, 4.689, 9.502], [3.613, 2.255, 6.208], [4.244, 7.391, 9.64], [3.861, 8.061, 12.075], [2.113, 10.075, 22.478], [9.119, 8.403, 23.608], [0.38, 5.967, 22.0], [9.025, 2.223, 19.356], [9.144, 3.043, 21.381], [0.364, 1.889, 13.644], [9.128, 4.977, 22.506], [4.165, 6.747, 17.692], [5.495, 8.565, 20.05], [7.369, 7.158, 23.736], [6.002, 2.582, 19.376], [7.377, 1.581, 21.252], [5.617, 2.011, 23.183], [5.444, 10.518, 18.997], [7.441, 6.762, 20.092], [9.176, 7.586, 18.112], [1.814, 2.383, 14.842], [3.897, 1.574, 21.153], [3.86, 0.676, 23.015], [7.361, 0.675, 23.027], [5.616, 8.412, 23.602], [3.661, 9.401, 20.336], [2.058, 2.227, 19.286], [3.606, 1.165, 17.271], [7.373, 0.872, 17.205], [3.871, 9.598, 24.318], [0.735, 4.232, 16.958], [9.119, 2.007, 23.198], [0.314, 0.71, 19.295], [2.146, 2.576, 16.919], [3.536, 0.686, 19.256], [3.879, 5.97, 21.998], [3.899, 6.908, 19.975], [2.118, 2.011, 23.18], [3.53, 3.985, 16.706], [2.108, 7.504, 21.802], [5.231, 4.077, 15.718], [7.343, 9.465, 20.263], [9.179, 10.152, 18.694], [2.052, 6.995, 18.131], [2.129, 3.097, 21.368], [5.63, 4.984, 22.495], [0.433, 1.296, 17.278], [0.358, 0.673, 23.026], [5.61, 7.504, 21.796], [3.869, 7.156, 23.739], [8.402, 2.528, 12.113], [0.365, 9.593, 24.327], [8.849, 4.853, 18.098], [7.366, 0.808, 19.211], [7.358, 9.596, 24.327], [9.706, 3.263, 14.482], [2.128, 4.981, 22.497], [0.37, 7.152, 23.745], [7.398, 4.123, 20.869], [7.384, 5.968, 21.998], [0.38, 4.047, 20.946], [1.922, 10.02, 18.694], [3.862, 4.086, 20.951], [5.618, 10.076, 22.466], [6.998, 4.256, 18.74], [0.32, 6.619, 20.008], [0.071, 5.97, 17.977], [9.016, 8.343, 19.964], [5.595, 3.066, 21.397], [2.115, 8.407, 23.607], [8.185, 8.937, 15.111], [3.839, 8.222, 16.248], [0.346, 1.535, 21.193], [9.122, 7.5, 21.8], [9.113, 10.071, 22.481], [2.023, 8.177, 19.83], [2.459, 7.935, 10.826], [4.76, 2.259, 14.618], [5.186, 6.042, 16.077], [9.053, 2.667, 16.702], [0.313, 9.284, 20.366], [0.485, 5.27, 14.662], [0.092, 6.88, 16.138], [5.38, 10.128, 16.537], [3.483, 3.872, 12.824], [2.526, 5.626, 13.987], [4.288, 7.177, 14.263], [7.229, 6.927, 18.146], [9.785, 0.394, 14.645], [9.983, 9.19, 16.625], [5.66, 8.082, 18.116], [5.585, 5.442, 18.499], [5.192, 4.84, 13.81], [5.134, 10.13, 14.16]]}, "run_times": ["melt and quench of 2 cells with the learned potential PET-MAD, 64 runs (162 atoms): 2,010 to 5,324 s each on 4 vCPUs (AMD EPYC, Intel Xeon).", "r²SCAN relaxation, 127 runs (162 atoms): 122 to 1,111 s each on 16 vCPUs (AMD EPYC, Intel Xeon).", "HSE06 single point, 4 runs (162 atoms): 418 to 564 s each on 16 vCPUs (AMD EPYC)."]}